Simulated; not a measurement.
{"formula": "Y3MnS6", "space_group": "Cmc2_1", "property": "magnetic ground state among collinear orders", "method": {"name": "r²SCAN", "program": "dft", "known_error": "On insulators without a U in our tests, it told rightly whether a magnet has a net moment or is an antiferromagnet in 124 of 135, missed measured ordered moments by 0.4 μB on average, and gave an order to 9 of 22 that really have none. Its competing phases and elements may have used any of our builds. Put on one zero, their energies agreed within 0.13 meV per atom in nine of ten, but about one magnetic run in fifty ended in another state."}, "notes": ["The moments are spins alone, and a site's is that within a sphere whose radius is about 0.4 of its atom's shortest bond.", "A label such as S2 counts that element's sites, in the structure's order."], "caution": "Some of these results are doubtful; see the notes after them.", "values": {"magnetic_order": "antiferromagnetic", "kind_of_order_is_decided_in_this_method": true, "net_moment_μB_per_formula_unit": 0.0, "site_moments_μB": {"Mn": [3.57, -3.57], "S2": [0.04, -0.04], "S4": [0.06, -0.06]}, "list_of_orders": [{"order": "the ground state's order (spins opposed in half of the Mn–Mn pairs at 6.30 Å and half at 6.32 Å)", "energy_meV_per_magnetic_atom": -4.6}, {"order": "spins opposed in all of the Mn–Mn pairs at 6.30 Å and half at 6.32 Å", "energy_meV_per_magnetic_atom": -2.6}, {"order": "spins opposed in all of the Mn–Mn pairs at 6.30 Å and all at 6.32 Å", "energy_meV_per_magnetic_atom": -2.5}, {"order": "spins opposed in none of the Mn–Mn pairs at 6.30 Å and half at 6.32 Å", "energy_meV_per_magnetic_atom": -1.9}, {"order": "parallel spins", "energy_meV_per_magnetic_atom": 0}]}, "structure": {"cell": {"a": 10.475, "b": 13.359, "c": 6.549}, "sites": [["Y", "4a", 0, 0.0983, 0], ["Y", "8b", 0.1809, 0.4024, 0.0779], ["Mn", "4a", 0, 0.2979, 0.6122], ["S", "4a", 0, 0.2786, 0.2604], ["S", "4a", 0, 0.4611, 0.7644], ["S", "8b", 0.1636, 0.0278, 0.2889], ["S", "8b", 0.1623, 0.233, 0.7971]], "relaxed_in": "r²SCAN", "starting_structure": "a calculated one from the Alexandria database"}, "ground_state": {"method": "r²SCAN", "program": "dft", "energy_above_hull_meV_per_atom": 83}, "notes_on_the_results": {"notes": ["By their coarse meshes of k-points, the list's energies can be several meV off.", "Spins are opposed in half of the Mn–Mn pairs at 6.31 Å and in all at 6.55 Å. The spins form alternating (111) layers, 5.1 Å apart. With its spins parallel, the net moment is 4.00 μB per formula unit, which counts the spin outside the spheres too.", "This is the lowest state found from seven collinear starts. The list's distances and energies, per Mn, are from rougher runs with fewer k-points, on the structure relaxed from parallel spins. With the two compared states relaxed and with the full k-points, this state lies 5.7 meV per Mn below parallel spins. The list leaves out further states, from −1.6 up.", "Calculated moments can open a gap as narrow as this crystal's in one that is really a metal, as r²SCAN's do in TaSe₂, though a real gap may also be wider."]}}